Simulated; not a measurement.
{"step": "Ti(CH3CH(CH3)O)2(NH)* → Ti(CH3CH(CH3)O)2* + NH*", "face": "TiN(100)", "about": "Part of a network of reactions for the thermal atomic layer deposition of TiN on itself. The slab was cut from the crystal at rev-vdW-DF2's lattice (a = 4.230 Å), and is 6.4 Å thick, with its lowest 50% of atoms held and N and Ti outermost. In rev-vdW-DF2 it had the lowest surface energy of 6 endings with the film's own formula, of 6 low-index faces that aren't polar, each in its smallest cell. In rev-vdW-DF2's tests of this slab with Cl, CO and an adatom, a finer k-mesh than the energies' moved an energy of adsorption by up to 0.03 eV (1.4%), a wider cell (where the site was the same) by 0.010 eV (0.5%), and more held layers by 0.12 eV (6.2%), where the percentages are of those energies' mean size. Its low work function can bring the program's warning of density in the vacuum, but 7.5 Å more vacuum moved the energies of NH₃, NH₂ and Br by under 0.001 eV (0.1% of their binding). Vibrations are taken on a rigid slab, so by the reduced mass the stretch of a bond to one of its N, other than H's, can be a quarter or more too low.", "method": "Plane-wave PAW DFT in our DFT code. rev-vdW-DF2 made the structures and vibrations, from starts that learned potentials proposed, and r²SCAN+rVV10, optB88-vdW and RPBE are single points on those structures. optB88-vdW is close kin to rev-vdW-DF2, so their agreement shows little, and RPBE has no dispersion, so it binds large fragments too weakly. A star marks what is adsorbed. Each fragment is alone in its cell on a clean face, where a film that grows is crowded and rough. Energies are electronic, with no zero-point energy unless they say so. The slab is Ti60N60, with its lowest 60 atoms held, in a cell of 1.34 nm² by 25 Å, with a dipole correction. Its k-mesh is 2×2 shifted for structures and 2×2 shifted for energies, which are extrapolated from a Gaussian smearing of 0.2 eV. Each energy had a search for lower electronic states. rev-vdW-DF2's also tested for a magnet, and the other methods have spin only where it found one. Wavenumbers are with the slab held still, so by the reduced mass the stretch of a bond to one of its atoms is too low, by up to about half where that atom is much the lighter. Reactants and products are each at their lowest found, and apart, from runs that aren't among those timed here. Atoms count as bonded within 1.22 times the sum of their covalent radii plus 0.1 Å, and hollows of different stacking aren't told apart.", "search": "The learned potential PET-MAD began 18 scans and 40 guesses with the bonds half made, and refined the lowest, which it also tried at 24 other places. Another learned potential climbed from 32 copies of the lowest tops. DFT tried 4 of the lowest paths, and a lower one may exist. Moves between sites and conformers are taken to be faster than the step. One calculator jumped between all these structures, which is the likely cause of any warning on its trajectory's energy.", "known_errors": ["Against 15 barriers of small molecules on Ru, Rh, Ir and NiAl, derived from measurements (three are those of functionals that match molecular beams, one of them RPBE), the mean absolute error was 0.41 eV (46% of the mean size) in rev-vdW-DF2, 0.50 (55%) in r²SCAN+rVV10, 0.35 (39%) in optB88-vdW and 0.16 (18%) in RPBE. On average rev-vdW-DF2 put the 7 from the gas 0.56 eV (77%) too low, the 5 splittings on the surface 0.29 eV (31%) too low and the 3 recombinations 0.28 eV (22%) too high. In rev-vdW-DF2, 29 differences between them of over 0.2 eV (0.87 on average) were 58% off, and 86% had the right sign. So rev-vdW-DF2 missed our pass mark (0.2 eV and 25%, with differences under 50% off and 85% right in sign). RPBE met it. Trends between faces are barely tested. No measured case had a halogen, a precursor or a large ligand, or was on Mo or a silicide.", "In all 26 whole reactions that were checked against tabulated enthalpies (of metal halides, carbonyls and RuO₄), all four methods put the way from the gaseous precursor to the film too far uphill, by a mean 1.6 to 1.9 eV a molecule (47% to 57% of the mean size). Their spread doesn't show this error, and how it's shared among the steps is unknown.", "A random 162 steps were searched again on PET-MAD alone, about three times as hard and from another seed. In rev-vdW-DF2 its top was over 0.1 eV lower (about 14% of a typical barrier) in 24, and that much higher in 11. Only 10 of the lower ones were converged saddles that lead to the products, and those were at most 0.5 eV lower.", "As a test of the program alone, VASP made r²SCAN+rVV10 single points on the same structures for 1099 steps of smaller fragments without spin. Its barriers differed from our DFT code's by a mean 0.004 eV (0.6% of their mean size), and by at most 0.03."], "outcome": "The top is a saddle that was converged on DFT's forces, with a negative curvature along its mode. DFT relaxations from its two sides gave the structures before and after it. Those could stop at 0.05 eV/Å, so either may be a shelf and no true minimum.", "top_above_the_reactants_eV": {"rev-vdW-DF2": 2.4, "r²SCAN+rVV10": 2.37, "optB88-vdW": 2.33, "RPBE": 2.52, "range": "0.19 eV, 8% of their mean size (0.07 eV without RPBE)"}, "reaction_energy_eV": {"rev-vdW-DF2": 1.79, "r²SCAN+rVV10": 1.76, "optB88-vdW": 1.69, "RPBE": 1.61, "range": "0.18 eV, 11% of their mean size (0.10 eV without RPBE)", "signs": "agree"}, "rates": {"about": "By transition-state theory, at kT/h over the highest in free energy of the top and the two sides, with no tunnelling, diffusion or count of equivalent paths. Where two fragments meet, a constant is per site, and is to be multiplied by both coverages. The adsorbate's atoms vibrate harmonically on a rigid slab, with imaginary modes and those under 50 cm⁻¹ raised to that, which understates the entropy of what is loosely bound.", "°C": [200, 300, 400], "forward": {"rev-vdW-DF2_zero_point_change_to_the_top_eV": -0.01, "rev-vdW-DF2_prefactor_over_the_top_at_300_°C_per_s": "1.3e+12", "log10_rate_constant_per_s": {"rev-vdW-DF2": [-13.3, -8.9, -5.8], "r²SCAN+rVV10": [-13.0, -8.6, -5.5], "optB88-vdW": [-12.6, -8.3, -5.3], "RPBE": [-14.6, -9.9, -6.7], "range": [2.0, 1.6, 1.4], "range_without_RPBE": [0.7, 0.6, 0.5]}}, "backward": {"rev-vdW-DF2_zero_point_change_to_the_top_eV": -0.01, "rev-vdW-DF2_prefactor_over_the_top_at_300_°C_per_s": "9.4e+11", "log10_rate_constant_per_s": {"rev-vdW-DF2": [5.5, 6.6, 7.4], "r²SCAN+rVV10": [5.6, 6.7, 7.5], "optB88-vdW": [5.2, 6.4, 7.2], "RPBE": [2.4, 4.0, 5.2], "range": [3.2, 2.7, 2.3], "range_without_RPBE": [0.4, 0.3, 0.3]}}}, "in_rev-vdW-DF2": {"apart": {"Ti(CH3CH(CH3)O)2(NH)*": "Ti to 1 N and 4 Ti; O to 1 Ti (×2); N to 1 Ti", "Ti(CH3CH(CH3)O)2*": "Ti to 1 N and 4 Ti; O to 1 Ti (×2)", "NH*": "N to 1 Ti"}, "along_the_path": {"before": {"eV_against_the_top_on_the_structures_mesh": -2.33, "parting_Ti1–N24_Å": 1.8, "bonded": "Ti to 1 N and 4 Ti; O to 1 Ti (×2); N to 1 Ti"}, "top": {"eV_against_the_top_on_the_structures_mesh": 0.0, "parting_Ti1–N24_Å": 3.03, "bonded": "Ti to 1 N and 4 Ti; O to 1 Ti (×2); N to 2 Ti"}, "after": {"eV_against_the_top_on_the_structures_mesh": -0.63, "parting_Ti1–N24_Å": 4.81, "bonded": "Ti to 1 N and 4 Ti; O to 1 Ti (×2); N to 1 Ti"}}, "at_the_top": {"bonds_to_the_slab_Å": {"Ti1–N(s)": [1.89], "Ti1–Ti(s)": [2.69, 2.88, 2.94, 3.24], "O12–Ti(s)": [2.22], "O23–Ti(s)": [2.1], "N24–Ti(s)": [1.99, 2.24]}, "own_bonds_Å": {"C2–C6": 1.52, "C6–C8": 1.53, "Ti1–O12": 1.93, "C6–O12": 1.43, "C13–C17": 1.53, "C17–C19": 1.52, "Ti1–O23": 1.95, "C17–O23": 1.43}, "bader_charge_e": -0.88, "bader_charges_e": {"Ti1": 1.48, "C2": 0.02, "C6": 0.53, "C8": 0.02, "O12": -1.19, "C13": -0.0, "C17": 0.53, "C19": -0.01, "O23": -1.18, "N24": -1.24}, "work_function_eV": {"clean": 3.18, "with_it": 2.8}, "d_band_centre_of_the_bonded_atoms_when_clean_eV": 0.79, "moment_of_the_cell_μB": 0.33, "largest_move_of_a_slab_atom_Å": 0.41, "wavenumbers_cm-1": "123i 45 51 66 73 84 99 117 139 152 164 182 199 240 253 258 281 292 298 334 352 405 416 428 459 501 523 570 662 716 824 828 894 895 905 916 940 953 1095 1104 1104 1113 1150 1153 1304 1306 1307 1324 1329 1331 1344 1345 1416 1421 1430 1432 1439 1447 1452 1471 2846 2864 2903 2905 2918 2922 2967 2973 2985 2991 2995 3007 3013 3018 3243", "structure_Å": "Ti1 0.00 0.00 1.89; C2 0.43 3.84 3.31; H3 0.75 4.47 2.46; H4 0.62 4.40 4.24; H5 -0.65 3.65 3.22; C6 1.21 2.53 3.31; H7 0.95 1.96 4.23; C8 2.72 2.75 3.30; H9 3.04 3.26 4.21; H10 3.26 1.79 3.22; H11 3.00 3.39 2.44; O12 0.83 1.72 2.19; C13 -0.92 -1.60 4.43; H14 -1.29 -0.56 4.51; H15 -1.17 -2.11 5.37; H16 0.19 -1.59 4.34; C17 -1.52 -2.30 3.22; H18 -2.63 -2.32 3.32; C19 -0.98 -3.72 3.07; H20 -1.13 -4.29 4.00; H21 -1.53 -4.25 2.27; H22 0.09 -3.67 2.83; O23 -1.21 -1.51 2.06; N24 1.91 -2.35 1.73; H25 2.78 -2.11 2.24; Ti(s) -1.39 -1.64 -0.02; Ti(s) 1.67 -0.95 0.00; Ti(s) -2.14 1.39 -0.11; Ti(s) 0.88 2.08 0.00; N(s) -0.24 0.22 0.03; Ti(s) 2.24 -3.61 0.23"}}, "notes": ["Whatever has over nine atoms other than H is in a wider cell than the rest. Each energy is taken against its own cell's clean slab."], "run_times": ["a search for a fragment's poses with the learned potential PET-MAD (145 atoms): 1,170 s on 16 vCPUs (Intel Xeon).", "a search for a step's saddles with the learned potential PET-MAD (145 atoms): 2,612 s on 16 vCPUs (Intel Xeon).", "rev-vdW-DF2 search for a saddle and its ends in our DFT code, with the learned potential PET-MAD choosing the steps, 2 runs (145 atoms): 2,001 to 7,115 s each on 16 vCPUs (Intel Xeon).", "rev-vdW-DF2 relaxation of a slab in our DFT code (120 atoms): 53 s on 16 vCPUs (AMD EPYC).", "rev-vdW-DF2 single point on a slab in our DFT code, with a search for lower electronic states, 3 runs (120 to 145 atoms): 85 to 1,404 s each on 16 vCPUs (AMD EPYC, Intel Xeon).", "r²SCAN+rVV10 single point on a slab in our DFT code, with a search for lower electronic states, 2 runs (120 to 145 atoms): 297 to 738 s each on 16 vCPUs (Intel Xeon).", "optB88-vdW single point on a slab in our DFT code, with a search for lower electronic states, 2 runs (120 to 145 atoms): 63 to 1,635 s each on 16 vCPUs (AMD EPYC, Intel Xeon).", "RPBE single point on a slab in our DFT code, with a search for lower electronic states, 2 runs (120 to 145 atoms): 45 to 481 s each on 16 vCPUs (AMD EPYC, Intel Xeon).", "searches for saddles and their ends with a learned potential, and not DFT (145 atoms): 26 s on one shared H100.", "rev-vdW-DF2 force constants of an adsorbate by finite differences in our DFT code, 5 runs (145 atoms): 1,594 to 4,623 s each on 16 vCPUs (AMD EPYC, Intel Xeon)."]}